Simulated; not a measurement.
{"formula": "Ba5Fe4S11", "space_group": "Pmn2_1", "property": "a calculation that gave no result", "of": {"calculation": "magnetocrystalline anisotropy", "settings": {"functional": "r2SCAN", "self-consistent": false}}, "method": {"name": "magnetocrystalline anisotropy, for the crystal as relaxed in r²SCAN+rVV10", "program": "dft"}, "notes": ["The remaining notes are on the crystal's structure and ground state.", "Without a U, the gap in r²SCAN+rVV10 of a compound with moments on an open d shell can be several times too narrow.", "r²SCAN+rVV10 can choose the wrong magnetic order, or give one to a crystal that really has none."], "caution": "The crystal's structure or ground state is in some doubt; see the notes after the results.", "structure": {"cell": {"a": 16.023, "b": 7.24, "c": 8.852}, "sites": [["Ba", "2a", 0, 0.0283, 0], ["Ba", "4b", 0.1729, 0.5253, 0.241], ["Ba", "4b", 0.196, 0.9792, 0.6231], ["Fe", "2a", 0, 0.0448, 0.3853], ["Fe", "2a", 0, 0.385, 0.546], ["Fe", "4b", 0.117, 0.523, 0.8508], ["S", "2a", 0, 0.0892, 0.6383], ["S", "2a", 0, 0.3389, 0.2976], ["S", "2a", 0, 0.5817, 0.9752], ["S", "4b", 0.1174, 0.9345, 0.2904], ["S", "4b", 0.1184, 0.5402, 0.5957], ["S", "4b", 0.1726, 0.2555, 0.9292], ["S", "4b", 0.2023, 0.7473, 0.9232]], "relaxed_in": "r²SCAN+rVV10", "starting_structure": "a measured one from the Crystallography Open Database"}, "ground_state": {"method": "r²SCAN+rVV10", "program": "dft", "energy_above_hull_meV_per_atom": 0, "magnetic_order": "antiferromagnetic"}, "notes_on_the_results": {"notes": ["The anisotropy is not settled, since the spins' response to spin–orbit coupling comes out unstable. An unstable response may be the method's fault, or the calculated collinear order may be no minimum.", "The remaining notes are on the crystal's structure and ground state.", "A non-collinear magnetic order, of which none was calculated, is likely to be lower.", "In its magnetic order, a distortion shifts atoms by up to 0.03 Å, which is averaged out in the structure that is given."]}, "run_times": {"this_calculation": ["r²SCAN single point with force-theorem magnetic anisotropy, stopped by an error, 2 runs (80 atoms, 9 k-points, spin-polarised): 30 min each on 16 vCPUs (AMD EPYC).", "r²SCAN single point with force-theorem magnetic anisotropy, stopped by an error (80 atoms, 9 k-points, spin-polarised): 19 min on 32 vCPUs (AMD EPYC).", "Together these used 26 vCPU-hours."]}}